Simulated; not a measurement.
{"material": "amorphous Ge₁₆Te₆₃Se₂₁", "nominal_atomic_percent": {"Ge": 16.0, "Se": 21.0, "Te": 63.0}, "how_its_cells_were_made": "A learned potential (a NEP) cooled 6 melts of about 100 atoms (starting temperature 1200 K) at 0.7 K/ps, under 0.3 GPa, and another, PET-MAD, annealed them. VASP, in r²SCAN+rVV10 without spin, then relaxed each glass's atoms and volume at 0 K. The melts were cooled under a load, which was chosen to bring six trial glasses near their measured densities. So fast a quench leaves more disorder than a real glass has, and the composition may really crystallise or unmix.", "cell": "Number 5 of 6. One cell's values scatter about the glass's.", "atoms_in_the_cell": {"Ge": 16, "Se": 21, "Te": 63}, "structure": {"method": "A learned potential's quench, last relaxed in r²SCAN+rVV10 by our DFT code.", "cubic_cell_side_angstrom": 15.122, "positions_angstrom": {"Ge": [[9.36, 5.63, 4.75], [4.26, 11.07, 11.06], [5.76, 13.7, 9.32], [2.4, 15.02, 14.0], [14.71, 13.7, 5.72], [11.95, 2.28, 13.41], [14.71, 7.43, 2.57], [13.27, 10.7, 3.9], [3.99, 1.14, 11.04], [8.54, 5.82, 1.64], [14.81, 1.75, 7.69], [12.3, 13.78, 13.72], [13.42, 10.84, 0.45], [9.68, 15.0, 14.71], [4.27, 12.71, 14.66], [0.31, 4.8, 8.9]], "Se": [[5.54, 11.5, 13.06], [5.85, 14.83, 11.39], [0.12, 14.54, 7.9], [12.7, 2.87, 0.47], [11.75, 14.67, 0.76], [4.71, 15.05, 14.58], [13.11, 0.45, 12.38], [9.57, 2.07, 13.82], [7.82, 14.51, 0.97], [1.91, 12.74, 14.46], [3.63, 12.64, 9.32], [9.72, 4.1, 2.88], [10.25, 7.94, 11.44], [13.86, 12.01, 13.52], [0.76, 2.58, 9.67], [7.79, 7.02, 3.58], [12.01, 1.28, 5.07], [4.1, 12.03, 1.82], [14.39, 12.03, 2.27], [1.95, 0.07, 11.68], [11.11, 10.98, 0.76]], "Te": [[3.87, 6.26, 3.8], [4.4, 3.14, 12.68], [6.43, 11.1, 2.56], [11.13, 11.14, 10.08], [12.33, 2.3, 8.3], [14.95, 8.85, 4.72], [3.91, 8.95, 4.28], [12.94, 5.0, 8.07], [2.88, 6.48, 14.71], [0.84, 6.42, 10.87], [1.75, 3.53, 13.34], [6.6, 4.97, 0.12], [8.16, 10.23, 5.28], [11.6, 7.04, 5.07], [7.81, 5.12, 11.29], [6.23, 9.7, 10.02], [0.51, 3.12, 5.56], [1.59, 12.11, 5.13], [14.83, 8.62, 0.19], [9.28, 14.71, 8.17], [9.54, 13.13, 4.71], [1.49, 5.58, 2.42], [2.09, 9.83, 11.73], [3.68, 1.84, 8.53], [4.43, 7.51, 12.44], [8.45, 8.23, 7.42], [6.14, 6.63, 7.02], [7.94, 11.99, 0.34], [12.36, 4.05, 11.54], [7.78, 12.06, 9.33], [8.32, 8.35, 13.16], [7.19, 2.86, 9.9], [3.38, 14.03, 5.87], [1.8, 5.35, 6.89], [0.39, 9.89, 8.08], [9.75, 7.82, 0.36], [11.14, 9.48, 2.94], [11.4, 9.3, 8.02], [0.4, 11.5, 10.28], [9.88, 13.15, 12.87], [12.62, 12.16, 5.98], [3.4, 0.38, 3.49], [6.52, 3.06, 4.04], [14.02, 4.98, 14.96], [4.48, 8.97, 7.07], [1.34, 1.76, 0.31], [12.67, 5.8, 2.71], [13.74, 8.06, 9.15], [9.56, 6.2, 9.41], [12.14, 6.22, 13.24], [3.4, 8.99, 0.66], [14.31, 0.59, 4.04], [10.06, 0.61, 3.6], [6.87, 13.75, 4.23], [6.21, 8.69, 0.81], [6.28, 2.53, 1.38], [3.79, 2.83, 4.66], [8.56, 4.35, 6.9], [5.76, 11.6, 5.93], [5.96, 0.49, 7.53], [3.54, 6.31, 10.12], [9.31, 1.13, 10.54], [11.73, 13.59, 9.01]]}}, "density": {"method": "The volume that VASP's r²SCAN+rVV10 gave after the learned potential's quench.", "known_error": "It was about 4% under the measured density in 32 chalcogenide glasses and films.", "g_per_cm3": 5.21}, "thermal_conductivity": {"method": "Calculated by the harmonic theory of Allen and Feldman, in r²SCAN+rVV10 without spin, by our plane-wave PAW DFT code. That relaxed the cell's atoms again at its volume, to 0.003 eV/Å, and found its force constants by perturbation theory, at 300 eV and Γ. They were interpolated to 4×4×4 wavevectors, with the long-ranged forces of the Born charges. A mode's diffusivity sums its couplings to the others by the heat flux, and we gave that sum's delta function a Gaussian's standard deviation of 0.29 meV, which is four spacings of the lower half of the modes. The modes have Bose–Einstein statistics, and the structure is frozen at every temperature. Anharmonicity, the long free paths of sound waves, any electrons' heat and a film's interfaces are left out.", "known_error": "It usually reads low, and it failed its check on changes. For about 35 chalcogenide glasses and films at room temperature, it gave a median of about 0.75 of the measured value, and 0.6 to 1.15 for eight in ten. Most bulk selenides read about 0.7, as did Ge₂Sb₂Te₅, the best-measured film, while one laboratory's films and two Te-rich glasses mostly read high. It followed the changes among bulk Ge–Ga–Se glasses, but among like tellurides it did worse than assuming none. Other temperatures are unchecked, and many such glasses soften or crystallise below 600 K.", "at_300_k_w_per_m_k": 0.117, "along_x_y_and_z_at_300_k_w_per_m_k": [0.114, 0.129, 0.109], "by_temperature_w_per_m_k": {"100 K": 0.111, "150 K": 0.115, "200 K": 0.116, "250 K": 0.117, "300 K": 0.117, "400 K": 0.118, "500 K": 0.118, "600 K": 0.118}}, "dielectric_response": {"method": "Perturbation theory in r²SCAN+rVV10 by our DFT code, on one shifted k-point, with the ions' part from the harmonic modes at Γ. One soft mode can dominate that part in a cell.", "known_error": "These weren't checked against measurements, and defect levels in a quenched cell's gap can inflate them. In 99 chalcogenide cells the electronic constant was a median 6% above that of a method in VASP, and the static one 9%. In this cell, the program warned that the k-points may be too few for this response.", "electronic_dielectric_constant": 14.0, "static_dielectric_constant": 31.6, "mean_born_charges_e": {"Ge": 2.32, "Se": -1.44, "Te": -0.11}}, "run_times": ["r²SCAN+rVV10 relaxation, perturbation theory with a field and Allen–Feldman sums in our DFT code (100 atoms): 3,091 s on 16 vCPUs (AMD EPYC)."]}